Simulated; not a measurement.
{"formula": "Sr2GaSbS5", "space_group": "Cmc2_1", "property": "Mössbauer parameters", "of": {"nucleus": "121Sb"}, "method": {"name": "r²SCAN", "program": "dft", "known_error": "In our tests its isomer shifts missed 16 measured ones by 0.5 mm/s on average, and its quadrupole couplings missed 83 measured ones of various elements, three of them Sb's, by 10% in the median."}, "notes": ["The parameters are for atoms at rest. Velocities are for the γ ray of 37.13 keV. The coupling is eQVzz, for the ground level's tabulated quadrupole moment Q of −543 mb (Stone, IAEA, INDC(NDS)-0833, 2021).", "The isomer shift is against InSb, from the density at the nucleus by a straight line that is fitted to the measured shifts of 16 sites. In our tests that line put InSb itself at +0.47 mm/s, and not at zero. How well it ranks similar crystals hasn't been tested.", "Spin–orbit coupling is left out, which can move the gradients at and beside Sb. In our tests it moved some heavy elements' by next to nothing, and Bi's in Bi₂Se₃ by over half.", "The remaining notes are on the crystal's structure and ground state.", "The gap in r²SCAN is typically 20 to 30% too narrow, by our tests."], "values": {"sites": {"Sb": {"isomer_shift_mm_per_s": -7.55, "quadrupole_coupling_mm_per_s": 7.62, "Vzz_1e21_V_per_m2": -17.4, "asymmetry": 0.06, "Vzz_axis": "along b (towards a neighbouring S)"}}}, "structure": {"cell": {"a": 3.949, "b": 17.59, "c": 12.548}, "sites": [["Sr", "4a", 0, 0.1132, 0], ["Sr", "4a", 0, 0.1268, 0.3528], ["Ga", "4a", 0, 0.452, 0.2653], ["Sb", "4a", 0, 0.202, 0.6461], ["S", "4a", 0, 0.0153, 0.6749], ["S", "4a", 0, 0.2858, 0.0006], ["S", "4a", 0, 0.3249, 0.3078], ["S", "4a", 0, 0.3405, 0.6745], ["S", "4a", 0, 0.4917, 0.9253]], "relaxed_in": "r²SCAN", "starting_structure": "a calculated one from the Alexandria database"}, "ground_state": {"method": "r²SCAN", "program": "dft", "energy_above_hull_meV_per_atom": 31, "magnetic_order": "none"}, "notes_on_the_results": {"notes": ["By Löwdin's projections, Sb's valence shell holds 1.88 s and 2.27 p electrons, of which the p orbital along the axis of Vzz holds 0.80 electrons, and the two across it 0.73 each on average. These counts move charge from anions to cations, so they compare only between sites with like neighbours, and to about 0.03 electron. In our tests an imbalance of under 0.2 electron followed the gradient poorly. In a few test crystals an s electron was worth about −19 mm/s of shift, and a p electron +1."]}, "run_times": {"this_property": ["r²SCAN single point with electric field gradients (18 atoms, 120 k-points): 35 s on 4 vCPUs (AMD EPYC).", "r²SCAN single point (18 atoms, 120 k-points): 60 s on 4 vCPUs (AMD EPYC).", "Together these used 6.3 vCPU-minutes."]}}